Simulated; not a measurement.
{"formula": "Ba3In2Sn4", "space_group": "C2/m", "property": "electric field gradients and quadrupole couplings", "method": {"name": "r²SCAN", "program": "dft", "known_error": "In our tests on 74 crystals, 83 quadrupole couplings of various elements lay typically 10% from the measured ones, and within 25% four times in five, though small ones can be far off."}, "notes": ["The gradients are for atoms at rest. Vzz is the tensor's principal value of largest size. A coupling is the size of eQVzz/h, for the isotope's tabulated quadrupole moment Q (Stone, IAEA, INDC(NDS)-0833, 2021). A site's number counts its element's sites in the structure's order.", "Spin–orbit coupling is left out, which can move the gradients at and beside In and Sn. In our tests it moved some heavy elements' by next to nothing, and Bi's in Bi₂Se₃ by over half.", "At Ba1, Ba2, Sn1 and Sn2, a coarser mesh of k-points may change the gradient by up to a quarter, or by 0.04 × 10²¹ V/m² where it is small."], "caution": "Some of these results are doubtful; see the notes after them.", "values": {"sites": {"Ba1": {"Vzz_1e21_V_per_m2": 3.47, "asymmetry": 0.93, "isotope": "137Ba", "quadrupole_coupling_size_MHz": 19.8, "highest_NQR_line_MHz": 11.2}, "Ba2": {"Vzz_1e21_V_per_m2": 4.79, "asymmetry": 0.95, "isotope": "137Ba", "quadrupole_coupling_size_MHz": 27.3, "highest_NQR_line_MHz": 15.6}, "In": {"Vzz_1e21_V_per_m2": 7.24, "asymmetry": 0.72, "Vzz_axis": "at 83° to its shortest bond (to Sn)", "isotope": "115In", "quadrupole_coupling_size_MHz": 135, "highest_NQR_line_MHz": 21.5}, "Sn1": {"Vzz_1e21_V_per_m2": -3.79, "asymmetry": 0.94}, "Sn2": {"Vzz_1e21_V_per_m2": -16.7, "asymmetry": 0.28}}}, "structure": {"cell": {"a": 13.831, "b": 4.776, "c": 10.07, "beta": 110.71}, "sites": [["Ba", "2a", 0, 0, 0], ["Ba", "4i", 0.3884, 0, 0.3195], ["In", "4i", 0.2975, 0, 0.6593], ["Sn", "4i", 0.1011, 0, 0.3927], ["Sn", "4i", 0.2952, 0, 0.9548]], "relaxed_in": "r²SCAN", "starting_structure": "a calculated one from the Alexandria database"}, "ground_state": {"method": "r²SCAN", "program": "dft", "energy_above_hull_meV_per_atom": 20, "magnetic_order": "none"}, "notes_on_the_results": {"notes": ["By Löwdin's projections, In's p orbital along the axis of Vzz holds 0.60 electrons, and the two across it 0.69 each on average. These counts move charge from anions to cations, so they compare only between sites with like neighbours, and to about 0.03 electron. In our tests an imbalance of under 0.2 electron followed the gradient poorly.", "Where the asymmetry is near 1, Vzz's sign and axis say little."]}, "run_times": {"this_property": ["r²SCAN single point with electric field gradients, 2 runs (9 atoms): 24 s (768 k-points) and 35 s (1,512 k-points) on 16 vCPUs (AMD EPYC).", "r²SCAN single point (9 atoms, 288 k-points): 15 s on 16 vCPUs (AMD EPYC).", "Together these used 20 vCPU-minutes."]}}